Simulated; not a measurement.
{"formula": "C4H26B14N4O26", "space_group": "P-1", "property": "effective masses", "method": {"name": "r²SCAN+rVV10 without spin–orbit coupling or phonons, as the bare bands' conductivity masses, averaged over each edge's carriers at 300 K", "program": "The DFT code and BoltzTraP2 26.3.1"}, "notes": ["A carrier's mass is the harmonic mean over directions.", "The distance to the next band is the least at one k-point, among the states within 0.1 eV of the edge.", "A density-of-states mass gives the effective density of states at 300 K, and can lie under the conductivity mass where a band isn't parabolic.", "Values are capped at 50 mₑ. A heavier mass is only rough, and the interpolation's noise can make it far too light.", "Coordinates of k are in the reciprocal axes of the conventional cell.", "The remaining notes are on the crystal's structure and ground state.", "In a crystal of molecules, the gap in r²SCAN+rVV10 was typically 35 to 45% narrower than by G₀W₀ in our tests."], "caution": "Some of these results are doubtful; see the notes after them.", "values": {"electron_mass_mₑ": 0.97, "electron_masses_by_direction_mₑ": {"at 9° from [110]": 0.83, "at 7° from [1−10]": 1.0, "at 3° from the normal to the ab plane": 1.1}, "electron_density_of_states_mass_mₑ": 0.96, "effective_density_of_conduction_states_at_300_K_per_cm3": 2.4e+19, "conduction_bottom_at": "Γ", "distance_to_the_next_conduction_band_eV": 0.79, "hole_mass_mₑ": 22, "hole_masses_by_direction_mₑ": {"at 3° from [110]": 8.8, "at 10° from [1−1−1]": "over 50", "at 15° from [101]": "over 50"}, "hole_density_of_states_mass_mₑ": 13, "effective_density_of_valence_states_at_300_K_per_cm3": 1.2e+21, "valence_top_at": "zone-boundary point k = (−0.5, 0.5, 0.5)", "distance_to_the_next_valence_band_eV": 0.02}, "structure": {"cell": {"a": 8.438, "b": 8.669, "c": 9.994, "alpha": 94.42, "beta": 97.31, "gamma": 116.62}, "sites": [["C", "2i", 0.0832, 0.2085, 0.1304], ["C", "2i", 0.1731, 0.262, 0.2794], ["H", "2i", 0.0386, 0.9167, 0.8843], ["H", "2i", 0.0334, 0.7033, 0.0198], ["H", "2i", 0.0665, 0.6553, 0.863], ["H", "2i", 0.0839, 0.2807, 0.3416], ["H", "2i", 0.0902, 0.0045, 0.3144], ["H", "2i", 0.1358, 0.4606, 0.0906], ["H", "2i", 0.1438, 0.5201, 0.5684], ["H", "2i", 0.1755, 0.1996, 0.0665], ["H", "2i", 0.2617, 0.149, 0.4314], ["H", "2i", 0.3008, 0.3817, 0.2943], ["H", "2i", 0.2959, 0.096, 0.2765], ["H", "2i", 0.2813, 0.7537, 0.6892], ["H", "2i", 0.4649, 0.2153, 0.618], ["B", "2i", 0.0313, 0.3215, 0.7462], ["B", "2i", 0.2023, 0.6464, 0.4133], ["B", "2i", 0.2777, 0.2644, 0.6855], ["B", "2i", 0.2932, 0.7976, 0.2122], ["B", "2i", 0.3526, 0.5098, 0.8525], ["B", "2i", 0.4097, 0.9759, 0.8118], ["B", "2i", 0.4665, 0.7493, 0.0446], ["O", "2i", 0.0257, 0.5998, 0.365], ["O", "2i", 0.0994, 0.2079, 0.6837], ["O", "2i", 0.1143, 0.7799, 0.187], ["O", "2i", 0.1766, 0.4651, 0.8452], ["O", "2i", 0.2526, 0.6004, 0.5339], ["O", "2i", 0.2614, 0.8191, 0.7633], ["O", "2i", 0.3141, 0.6924, 0.0978], ["O", "2i", 0.3311, 0.7357, 0.3408], ["O", "2i", 0.3312, 0.1721, 0.6015], ["O", "2i", 0.3879, 0.0887, 0.9053], ["O", "2i", 0.4077, 0.4146, 0.77], ["O", "2i", 0.4288, 0.982, 0.2259], ["O", "2i", 0.4871, 0.6532, 0.9383], ["N", "2i", 0.0275, 0.3379, 0.0839], ["N", "2i", 0.2084, 0.1209, 0.3271]], "relaxed_in": "r²SCAN+rVV10", "starting_structure": "a measured one from the Crystallography Open Database"}, "ground_state": {"method": "r²SCAN+rVV10", "program": "dft", "energy_above_hull_meV_per_atom": 33, "magnetic_order": "none"}, "notes_on_the_results": {"notes": ["Holes, whose edge lies at the zone-boundary point k = (−0.5, 0.5, 0.5): 8.84 mₑ at 3° from [110], 57 at 10° from [1−1−1] and 120 at 15° from [101], with a harmonic mean of 21.6. Their density-of-states mass, with all bands and valleys, is 13.4 mₑ. At the edge's own wavevector, the next band lies 0.07 eV lower. Among the states within 0.1 eV of the edge, that vertical distance falls to about 0.02 eV."], "on_the_method": {"known_error": "We have no test on crystals of molecules or on bands as narrow as its holes', whose masses depend strongly on the functional, and whose real carriers often hop as small polarons."}}, "run_times": {"this_property": ["r²SCAN+rVV10 single point with band energies, 6 runs (74 atoms, 18 k-points): from 23 s (bands at 1 k-point) to 2.0 min (bands at 320 k-points) on 16 vCPUs (Intel Xeon), summing to 7.8 min.", "BoltzTraP2, band interpolation and Boltzmann transport (74 atoms, 7 bands, 551 irreducible k-points): 9 s on 4 vCPUs (AMD EPYC).", "Together these used 2.1 vCPU-hours."]}}